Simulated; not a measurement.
{"formula": "Ag2CdGeTe2Se2", "space_group": "C2", "property": "point defect", "of": {"defect": "Sr on Ag's site"}, "method": {"name": "HSE06 supercell at one k-point, with the atoms held where r²SCAN+rVV10 left them after a search in PBEsol, and corrected for its size", "program": "VASP 6.6.1, with our DFT code for the band gap and the permittivities, and pydefect 0.10.1 for the correction"}, "notes": ["Only the nearest neighbours are listed, so longer bonds may be left out.", "A shallow level's depth isn't the hybrid's own, since the model takes its mass and permittivity from the study in r²SCAN.", "The remaining notes are on the crystal's structure and ground state.", "The ground state's two gaps alone don't show whether spin–orbit coupling has inverted the bands.", "r²SCAN+rVV10 puts Cu's and Ag's filled d levels too high, so such a compound's gap is typically 0.6 to 1.1 eV too narrow, and can close.", "With spin–orbit coupling a gap in r²SCAN+rVV10 is usually too narrow, unless the bands are inverted, so it needn't be nearer the real one than the gap without."], "caution": "Some of these results are doubtful; see the notes after them.", "structure": {"cell": {"a": 13.625, "b": 6.096, "c": 6.067, "beta": 115.02}, "sites": [["Ag", "4c", 0.2481, 0, 0.2837], ["Cd", "2a", 0, 0.5347, 0], ["Ge", "2b", 0, 0.0522, 0.5], ["Te", "4c", 0.1307, 0.7986, 0.8459], ["Se", "4c", 0.114, 0.2608, 0.3693]], "relaxed_in": "r²SCAN+rVV10", "starting_structure": "a calculated one from the Open Quantum Materials Database"}, "values": {"host_band_gap_eV": 0.8, "stable_charges": [1, 0], "transition_levels": [{"charges": "+1/0", "above_valence_band_eV": 0.79, "below_conduction_band_eV": 0.01, "kind": "shallow donor"}]}, "ground_state": {"method": "r²SCAN+rVV10", "program": "our DFT code", "energy_above_hull_meV_per_atom": 34, "magnetic_order": "none"}, "notes_on_the_results": {"notes": ["Charges from +1 to −1 were calculated, in a supercell of 48 atoms whose images lie 11.5 Å apart. There, at one mean-value k-point, away from Γ, VASP relaxed 13 defect structures with PBEsol, and then, with r²SCAN+rVV10, the best at each charge that the defect held. A relaxation stops, often at its first step in the second functional, once it is predicted to gain under 4 meV more in the first or 8 meV in the second, and that gain is counted. One that runs out of steps may have up to 50 meV left. The size correction (after Kumagai and Oba) uses a static permittivity of 11.1 to 12.1 by axis, from our DFT code's perturbation theory with r²SCAN. That functional gives this crystal a direct gap of only 0.35 eV, so the permittivity is a rough one, from a coarse k-mesh that avoids the points of high symmetry.", "VASP then ran HSE06 on three of the defect's structures and on the perfect cell, with the atoms held. Those are the states that were stable in r²SCAN or might become so, and the hybrid hasn't tested any other charge. The valence-band top is the perfect cell's highest level, moved by r²SCAN's step from its k-point to the true top, and the gap of 0.8 eV is HSE06's by our DFT code. These values leave out spin–orbit coupling, which narrows the ground state's gap by 0.11 eV.", "As the Fermi level rises through the gap, the defect's charge goes from +1 to 0. (+1/0) is shallow: no deeper state of its electron was found, and a hydrogen-like model with a calculated band mass of 0.11 free-electron masses binds it by roughly 0.011 eV. No negative state was found to be stable in the gap (though the crossing (+1/−1) lies only 0.33 eV inside the conduction band).", "Counting from the valence-band top, the study from r²SCAN+rVV10's energies, in the same gap, has (+1/0) shallow, about 0.011 eV from the conduction-band bottom by a hydrogen-like model.", "At a charge of +1, it has 2 Se at 2.92 Å, 3 Te at 3.19 to 3.62 Å and 1 Ag at 3.42 Å, where Ag had 2 Se at 2.60 to 2.63 Å and 2 Te at 2.74 to 2.79 Å, and lies 0.8 Å off the site."], "on_the_method": {"known_error": "Twenty donors' levels were 0.13 eV from measured ones on average, but the eight deeper than 0.1 eV were 0.3 off and the worst 1.2."}}, "run_times": {"this_property": ["Our DFT code, r²SCAN single point, 2 runs (8 atoms): 8 s (48 k-points) and 28 s (180 k-points) on 4 vCPUs (Intel Xeon 6975P-C).", "Our DFT code, r²SCAN single point with band energies, 2 runs (8 atoms, 96 k-points): 15 s (bands at 5 k-points) and 68 s (bands at 185 k-points) on 4 vCPUs (Intel Xeon 6975P-C).", "Our DFT code, HSE06 single point with band energies (8 atoms, 75 k-points, bands at 2 k-points): 2.5 min on 16 vCPUs (AMD EPYC).", "Our DFT code, HSE06 single point (8 atoms, 75 k-points): 2.0 min on 16 vCPUs (AMD EPYC).", "Our DFT code, r²SCAN single point with band energies (8 atoms, 75 k-points, bands at 4 k-points): 16 s on 4 vCPUs (AMD EPYC).", "Our DFT code, r²SCAN DFPT permittivity and Born charges with their ground state (8 atoms, 32 k-points): 2.2 min on 16 vCPUs (AMD EPYC).", "Our DFT code, r²SCAN DFPT Γ-point phonons with their ground state (8 atoms, 32 k-points): 26 s on 16 vCPUs (AMD EPYC).", "pydefect, finite-size charge corrections, 14 runs: 2 to 3 s each on 4 vCPUs, summing to 31 s.", "Its runs, timed or not, include those on the perfect crystal, and the semilocal search for the defect's structures."]}}